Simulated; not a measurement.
{"material": "amorphous SiO₂/largely crystalline HfO₂ with an oxide layer of 75% Ag and 25% Mg", "family": "dipole layers between amorphous silica and largely crystalline hafnia", "design": {"dopant": "Mg", "codopant": "Ag", "share": 75}, "added_cations_1e14_per_cm2": {"Ag": 5.44, "Mg": 1.81}, "method": "Learned potentials made this structure. NEP89 quenched the two films, and PET-MAD relaxed them, and then, with every mass set to 25 u, melted the middle of the stack at 5000 K, held it at 3200 K for 4.5 ps, cooled it to 1400 K in 9 ps and then to 100 K, and relaxed it. r²SCAN at 500 eV (PAW, Γ point, dipole correction) then relaxed it for up to 12 steps, towards 0.12 eV/Å. Atoms tagged 0 stayed where the potentials put them, and those tagged 2 moved as one body. The undoped stacks' and crystalline oxides' values were calculated beforehand in the DFT code, with the same PAW files. A threshold shift is the vacuum step of a blank, which is the same stack with a layer of HfO₂, less this stack's.", "check_against_measurements": "This method missed its check: for six elements, differences between mean shifts were 0.32 V off, where 0.25 was allowed and predicting no change gives 0.44. That supports a large change's direction, and not its size. The other quantities are unchecked. No measured shift was compared for Ag.", "limits": "There is no silicon channel, gate metal or fixed charge, and the layer was put at the interface by hand. The potentials have no explicit long-range electrostatics. PET-MAD's energies favour large dipoles more than r²SCAN's do, so it probably exaggerates differences between layers. The slab's free faces can set its gap. The melt's height is fixed by an assumed volume for each oxide, which the added thickness mostly repeats.", "note": "This is one small glass. Its step scatters from glass to glass by 0.6 to 1.2 V, depending on the layer, so only the mean of many is a prediction. A state's shares are as the DFT code divides it among the atoms, and another division would give other shares.", "zero_of_the_shifts": "The blank only adds HfO₂ to HfO₂, which should shift nothing, yet its vacuum step lies 0.26 ± 0.05 V from that of the stack with no layer, for an unknown cause. So the zero of these shifts is unsure by about that much, and those from the blank were mostly more negative than the measured ones.", "threshold_shift_of_all_cells_V": {"mean": -0.831, "standard_error": 0.078, "cells": 123, "mean_from_the_stack_with_no_layer": -0.569}, "r2SCAN": {"vacuum_step_hafnia_less_silica_eV": 0.826, "slab_gap_eV": 2.102, "highest_filled_state_shares": {"O": 0.5, "Si": 0.0, "Hf": 0.03, "Mg": 0.0, "Ag": 0.47}, "lowest_empty_state_shares": {"O": 0.39, "Si": 0.03, "Hf": 0.04, "Mg": 0.0, "Ag": 0.53}, "threshold_shift_V": -2.093, "largest_force_left_eV_per_angstrom": 0.08, "dopants": {"Ag": {"effective_coordination_number": 2.96, "oxygen_bond_angstrom": 2.273, "share_of_its_oxygens_on_Si": 0.41, "share_of_its_oxygens_on_Hf": 0.76}, "Mg": {"effective_coordination_number": 4.42, "oxygen_bond_angstrom": 2.031, "share_of_its_oxygens_on_Si": 0.4, "share_of_its_oxygens_on_Hf": 0.8}}, "Si_O_Si_bridges": 45, "oxygens_on_one_Si": 6, "O_O_bonds": 0}, "structure_from_the_learned_potentials": {"cell_angstrom": [10.5, 10.5, 28.0], "elements": "O O Si O O O O O O Si Si O Si Si Si O O O Si O O O Si O O O Si Si O O Si O O O Si O Si O O Si O O O O O Si O Si O Si Si O O Si Si Si O O O O O Si O O O O Si Si O O O O Hf O O Hf Hf O O Hf O O O Hf O O O O O O O O O Hf O O O Hf Hf O O Hf O Hf O O Hf O Hf O Hf O O O Hf O Hf Hf O O O O O Hf Hf O Hf Hf Hf Hf O O O O O O Hf O O O O Hf O O Mg O Ag Ag O O Mg Ag Ag Ag Ag O O", "tags": "0111101110000010111110111110000101101110001000100110001101101110110101012112212111112221121122221122211112222121211112222211211211111122112222221111111111111", "positions_angstrom": [[4.499, 5.243, 7.954], [1.655, 2.009, 9.698], [6.048, 3.942, 11.401], [7.08, 9.752, 14.002], [3.775, 7.908, 11.966], [5.368, 9.921, 7.784], [6.822, 5.079, 12.279], [9.987, 3.3, 9.57], [8.942, 8.425, 9.323], [0.792, 3.009, 8.604], [7.914, 2.068, 6.33], [8.447, 5.785, 8.463], [2.76, 0.124, 5.59], [0.438, 2.083, 5.82], [9.152, 6.802, 9.546], [2.792, 8.955, 5.176], [1.404, 6.967, 11.93], [8.36, 0.632, 9.925], [2.582, 7.43, 12.965], [8.6, 6.453, 11.015], [0.141, 10.255, 10.283], [0.823, 3.657, 5.435], [4.619, 8.472, 10.71], [5.854, 1.088, 9.774], [0.199, 2.101, 11.813], [9.276, 4.18, 12.138], [1.018, 0.996, 10.823], [3.788, 9.513, 7.977], [1.086, 4.467, 7.886], [6.609, 2.054, 5.325], [2.963, 7.455, 6.007], [5.163, 7.219, 9.806], [4.731, 3.863, 5.7], [7.228, 3.09, 10.624], [4.404, 5.814, 9.46], [4.02, 1.155, 5.171], [1.429, 6.059, 10.592], [0.856, 3.479, 15.01], [5.858, 9.211, 11.483], [8.201, 5.135, 7.006], [9.337, 1.757, 5.577], [6.716, 5.608, 6.437], [8.476, 9.295, 11.745], [8.079, 3.522, 7.034], [2.84, 0.066, 7.209], [6.01, 0.874, 8.199], [5.066, 4.651, 10.348], [5.057, 2.26, 5.857], [9.622, 5.495, 6.236], [10.353, 3.587, 11.136], [7.173, 1.483, 10.63], [3.342, 8.028, 7.484], [1.396, 0.926, 5.129], [5.08, 5.308, 6.425], [1.471, 10.239, 13.473], [8.398, 5.566, 12.351], [7.493, 1.018, 7.52], [2.115, 8.795, 13.75], [5.212, 3.018, 12.399], [1.676, 6.366, 6.024], [2.848, 6.04, 9.847], [7.07, 9.829, 12.4], [0.262, 6.552, 9.582], [4.261, 6.503, 5.626], [3.737, 9.407, 9.659], [8.637, 6.178, 13.765], [0.707, 5.04, 6.373], [9.097, 9.725, 10.304], [0.707, 1.94, 7.402], [1.166, 4.522, 11.092], [5.08, 1.998, 7.47], [7.022, 0.942, 12.129], [9.026, 4.729, 21.332], [4.166, 8.366, 18.113], [5.696, 10.434, 19.159], [3.774, 2.142, 22.437], [7.274, 2.143, 22.439], [3.786, 1.942, 17.856], [5.523, 6.091, 22.812], [2.629, 1.763, 16.114], [10.158, 10.002, 16.891], [6.999, 7.187, 18.027], [9.038, 4.88, 19.222], [8.825, 10.286, 15.315], [0.27, 8.865, 21.056], [9.027, 3.286, 22.861], [3.774, 8.864, 21.053], [8.593, 4.775, 16.548], [9.184, 1.832, 15.251], [3.778, 6.143, 20.853], [1.691, 7.426, 18.694], [3.017, 6.268, 14.0], [7.268, 8.863, 21.054], [9.018, 9.977, 21.339], [7.272, 6.144, 20.853], [9.019, 0.843, 22.811], [2.147, 4.965, 19.33], [0.363, 5.891, 18.781], [5.522, 9.981, 21.342], [7.278, 3.614, 21.045], [2.023, 3.284, 22.855], [0.15, 0.562, 18.563], [9.185, 2.041, 18.264], [4.651, 3.798, 17.547], [0.727, 4.619, 17.244], [0.274, 6.145, 20.852], [5.526, 4.731, 21.33], [5.523, 0.846, 22.818], [0.271, 7.388, 22.442], [8.909, 10.041, 19.205], [3.772, 7.389, 22.442], [3.393, 5.572, 17.09], [9.018, 8.532, 22.866], [5.32, 5.028, 19.099], [9.856, 3.215, 16.654], [7.492, 0.02, 16.938], [7.297, 5.242, 18.199], [0.272, 2.141, 22.436], [2.022, 6.089, 22.808], [3.776, 3.613, 21.043], [2.022, 0.842, 22.809], [0.27, 0.894, 20.852], [8.482, 8.336, 15.754], [7.295, 1.166, 18.654], [7.269, 7.388, 22.443], [9.709, 7.193, 17.791], [1.929, 5.154, 15.651], [2.022, 9.976, 21.337], [8.372, 8.577, 17.743], [3.447, 6.603, 18.835], [0.765, 6.65, 15.406], [1.021, 1.843, 17.244], [3.511, 10.406, 16.354], [1.962, 10.269, 19.14], [3.78, 0.894, 20.854], [2.022, 8.532, 22.864], [3.845, 10.351, 18.4], [10.38, 10.364, 13.74], [7.27, 0.894, 20.855], [0.274, 3.614, 21.041], [5.519, 8.535, 22.871], [2.026, 4.728, 21.33], [9.022, 6.091, 22.81], [5.525, 3.288, 22.856], [9.34, 6.542, 15.574], [3.579, 3.446, 15.707], [6.654, 5.098, 14.624], [5.315, 9.978, 15.286], [6.455, 2.856, 18.107], [5.966, 4.944, 16.57], [0.115, 2.042, 13.92], [4.069, 4.49, 13.443], [1.542, 8.477, 16.586], [3.891, 1.398, 12.12], [5.232, 7.259, 16.407], [1.989, 0.228, 11.902], [2.031, 1.026, 14.276]]}, "structure_after_r2SCAN": {"cell_angstrom": [10.5, 10.5, 28.0], "elements": "O O Si O O O O O O Si Si O Si Si Si O O O Si O O O Si O O O Si Si O O Si O O O Si O Si O O Si O O O O O Si O Si O Si Si O O Si Si Si O O O O O Si O O O O Si Si O O O O Hf O O Hf Hf O O Hf O O O Hf O O O O O O O O O Hf O O O Hf Hf O O Hf O Hf O O Hf O Hf O Hf O O O Hf O Hf Hf O O O O O Hf Hf O Hf Hf Hf Hf O O O O O O Hf O O O O Hf O O Mg O Ag Ag O O Mg Ag Ag Ag Ag O O", "tags": "0111101110000010111110111110000101101110001000100110001101101110110101012112212111112221121122221122211112222121211112222211211211111122112222221111111111111", "positions_angstrom": [[4.499, 5.243, 7.954], [1.681, 2.06, 9.678], [6.023, 3.996, 11.392], [7.024, 9.761, 13.939], [3.769, 7.946, 11.933], [5.368, 9.921, 7.784], [6.799, 5.228, 12.097], [9.962, 3.3, 9.527], [8.933, 8.49, 9.257], [0.792, 3.009, 8.604], [7.914, 2.068, 6.33], [8.447, 5.785, 8.463], [2.76, 0.124, 5.59], [0.438, 2.083, 5.82], [9.172, 6.869, 9.484], [2.792, 8.955, 5.176], [1.371, 7.064, 11.836], [8.364, 0.698, 9.906], [2.542, 7.495, 12.899], [8.712, 6.531, 10.977], [0.144, 10.312, 10.244], [0.823, 3.657, 5.435], [4.626, 8.474, 10.683], [5.848, 1.094, 9.763], [0.188, 2.17, 11.757], [9.219, 4.227, 12.093], [1.018, 1.054, 10.797], [3.788, 9.513, 7.977], [1.086, 4.467, 7.886], [6.609, 2.054, 5.325], [2.963, 7.455, 6.007], [5.159, 7.197, 9.794], [4.731, 3.863, 5.7], [7.174, 3.129, 10.582], [4.373, 5.805, 9.465], [4.02, 1.155, 5.171], [1.395, 6.135, 10.517], [0.769, 3.61, 14.875], [5.88, 9.217, 11.404], [8.201, 5.135, 7.006], [9.337, 1.757, 5.577], [6.716, 5.608, 6.437], [8.478, 9.334, 11.695], [8.079, 3.522, 7.034], [2.84, 0.066, 7.209], [6.01, 0.874, 8.199], [4.945, 4.605, 10.362], [5.057, 2.26, 5.857], [9.622, 5.495, 6.236], [10.302, 3.645, 11.089], [7.158, 1.523, 10.615], [3.342, 8.028, 7.484], [1.396, 0.926, 5.129], [5.08, 5.308, 6.425], [1.433, 10.309, 13.41], [8.369, 5.635, 12.275], [7.493, 1.018, 7.52], [2.086, 8.868, 13.67], [5.303, 3.099, 12.495], [1.676, 6.366, 6.024], [2.82, 6.079, 9.792], [7.06, 9.85, 12.347], [0.283, 6.642, 9.448], [4.261, 6.503, 5.626], [3.727, 9.4, 9.638], [8.575, 6.282, 13.69], [0.707, 5.04, 6.373], [9.096, 9.782, 10.264], [0.707, 1.94, 7.402], [1.09, 4.61, 11.023], [5.08, 1.998, 7.47], [7.022, 0.969, 12.104], [8.984, 4.886, 21.221], [4.198, 8.45, 18.003], [5.671, 10.55, 19.055], [3.733, 2.299, 22.327], [7.233, 2.3, 22.329], [3.819, 1.985, 17.724], [5.482, 6.248, 22.702], [2.606, 1.811, 16.067], [10.121, 10.136, 16.785], [6.986, 7.174, 17.846], [9.016, 5.018, 19.104], [8.774, 10.398, 15.273], [0.229, 9.022, 20.945], [8.985, 3.444, 22.751], [3.732, 9.022, 20.942], [8.546, 4.868, 16.452], [9.135, 1.933, 15.161], [3.736, 6.3, 20.743], [1.695, 7.55, 18.604], [2.984, 6.32, 13.903], [7.227, 9.021, 20.944], [8.977, 10.134, 21.228], [7.23, 6.302, 20.743], [8.978, 1.0, 22.701], [2.121, 5.076, 19.195], [0.344, 6.037, 18.681], [5.48, 10.138, 21.231], [7.237, 3.772, 20.935], [1.982, 3.441, 22.745], [0.107, 0.686, 18.472], [9.142, 2.165, 18.157], [4.569, 3.905, 17.468], [0.666, 4.771, 17.114], [0.233, 6.302, 20.742], [5.485, 4.888, 21.22], [5.481, 1.003, 22.708], [0.229, 7.545, 22.331], [8.856, 10.172, 19.091], [3.731, 7.546, 22.331], [3.371, 5.698, 16.942], [8.977, 8.69, 22.756], [5.239, 5.171, 18.975], [9.828, 3.326, 16.548], [7.44, 0.129, 16.849], [7.263, 5.219, 18.104], [0.231, 2.299, 22.325], [1.98, 6.246, 22.698], [3.735, 3.77, 20.933], [1.981, 0.999, 22.698], [0.229, 1.051, 20.742], [8.431, 8.436, 15.683], [7.261, 1.287, 18.579], [7.227, 7.546, 22.332], [9.714, 7.36, 17.678], [1.868, 5.256, 15.538], [1.98, 10.133, 21.226], [8.281, 8.646, 17.663], [3.448, 6.708, 18.72], [0.726, 6.757, 15.22], [0.987, 1.977, 17.156], [3.46, 10.447, 16.263], [1.926, 10.405, 19.021], [3.738, 1.051, 20.744], [1.98, 8.689, 22.754], [3.822, 10.406, 18.315], [10.347, 10.46, 13.644], [7.228, 1.052, 20.745], [0.233, 3.771, 20.931], [5.478, 8.693, 22.76], [1.984, 4.885, 21.22], [8.981, 6.248, 22.7], [5.483, 3.446, 22.746], [9.334, 6.672, 15.533], [3.473, 3.521, 15.626], [6.726, 5.564, 14.681], [5.252, 10.035, 15.175], [6.447, 3.026, 18.099], [5.903, 4.891, 16.424], [0.074, 2.117, 13.856], [4.285, 4.618, 13.646], [1.464, 8.557, 16.488], [3.787, 1.654, 12.438], [5.246, 7.387, 16.228], [1.999, 0.315, 11.864], [2.009, 1.102, 14.206]]}, "run_times": ["melt and quench of 2 cells with the learned potential PET-MAD, 64 runs (157 atoms): 2,581 to 6,597 s each on 4 vCPUs (AMD EPYC, Intel Xeon).", "r²SCAN relaxation, 125 runs (157 atoms): 120 to 1,118 s each on 16 vCPUs (AMD EPYC, Intel Xeon).", "HSE06 single point, 4 runs (157 atoms): 373 to 488 s each on 16 vCPUs (AMD EPYC)."]}